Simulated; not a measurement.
{"formula": "Cs3SbSe3", "space_group": "P2_13", "property": "refractive index and optical absorption", "method": {"name": "r²SCAN+rVV10 by independent particles, moved to HSE06's gap, without excitons, local fields, phonons or spin–orbit coupling", "program": "dft", "known_error": "In our tests on 54 crystals with direct gaps over 1.2 eV, it missed the refractive index measured below the gap by 3% on average, while Abbe numbers were about a quarter too high, and absorption near the edge was often only half the measured."}, "notes": ["If p, d or f levels of Sb form a band edge, spin–orbit coupling mixes them, which can brighten a weak or forbidden transition, though not one that parity forbids.", "The onsets share the error of HSE06's gap. In our tests on 150 semiconductors to which it gave 1 to 4 eV, HSE06 missed the measured gap by 0.3 eV on average, and was up to about 1 eV too narrow in ionic ones.", "Coordinates of k are in the reciprocal axes of the conventional cell.", "The remaining notes are on the crystal's structure and ground state.", "The gap in r²SCAN+rVV10 is typically 20 to 30% too narrow, by our tests."], "caution": "Some of these results are doubtful; see the notes after them.", "structure": {"cell": {"a": 10.542}, "sites": [["Cs", "4a", 0.0707, 0.0707, 0.0707], ["Cs", "4a", 0.3119, 0.3119, 0.3119], ["Cs", "4a", 0.8187, 0.8187, 0.8187], ["Sb", "4a", 0.5289, 0.5289, 0.5289], ["Se", "12b", 0.0059, 0.2031, 0.3984]], "relaxed_in": "r²SCAN+rVV10", "starting_structure": "a measured one from the Crystallography Open Database"}, "values": {"refractive_index_at_long_wavelengths": 2.08, "electronic_permittivity": 4.32, "refractive_index_at_589_nm": 2.21, "abbe_number": 9.1, "onset_of_direct_absorption_at_1_per_μm_eV": 3.1, "onset_above_band_gap_eV": 0.01, "onset_of_direct_absorption_at_10_per_μm_eV": 3.13, "direct_absorption_at_589_nm_per_μm": 0, "efficiency_of_an_ideal_solar_cell_0.5_μm_thick_by_direct_absorption_percent": 3.4}, "ground_state": {"method": "r²SCAN+rVV10", "program": "dft", "energy_above_hull_meV_per_atom": 0, "magnetic_order": "none"}, "notes_on_the_results": {"notes": ["Every transition is moved up by 0.53 eV, which makes the least direct gap 3.10 eV, as in HSE06. That is also its band gap, to within 0.02 eV.", "The transition across r²SCAN+rVV10's least direct gap, at a point near k = (0.38, 0, 0), is weak: its Kane energy 2|p|²/m is 0.24 eV, as a mean over polarisations. Several states lie at each end, and the Kane energy is summed over those at one end. The first transition at that point whose mean Kane energy is 1 eV or more lies 0.61 eV higher. But absorption is strong just above that gap, so the transition across the least direct gap doesn't describe the edge.", "Up to 10 eV, the mean ε₂, smoothed by 0.1 eV, has peaks of 4.5 at 3.8 eV, 6.8 at 5.9 eV, 6.5 at 6.5 eV and 6.0 at 7.0 eV.", "Sunlight (AM1.5G) offers 1.4 mA/cm² above the band gap of 3.09 eV, of which a film 500 nm thick on a mirror, with no reflection at its front, absorbs 1.3. With only the radiative loss of a perfect absorber with that gap, a film's efficiency would be 3.4%.", "Spin–orbit coupling, which is left out, narrows the least direct gap by 0.07 eV, and may move the onsets by as much."]}, "run_times": {"this_property": ["HSE06 single point with band energies (28 atoms, 4 k-points, bands at 5 k-points): 49 s on 32 vCPUs (AMD EPYC).", "r²SCAN+rVV10 single point with independent-particle optics (28 atoms, 3×3×3 k-mesh, 373 bands, k·p interpolation between the k-points): 49 s on 16 vCPUs (AMD EPYC).", "r²SCAN+rVV10 single point with independent-particle optics (28 atoms, 3×3×3 k-mesh, 1 k-point for the optics, 74 empty bands): 37 s on 16 vCPUs (AMD EPYC).", "Together these used 49 vCPU-minutes."]}}